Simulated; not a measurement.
{"property": "capture of carriers at a defect's level", "host": "wurtzite ZnO", "formula": "ZnO", "space_group": "P6_3mc", "defect": "Ag on a site of Zn next to a vacancy of Zn", "symbol": "Ag_Zn–v_Zn", "level": "(-1/-2)", "series": ["Capture at the levels of Ag_Zn–v_Zn in wurtzite ZnO", "Capture at the (-1/-2) level of Ag_Zn in wurtzite ZnO, alone and with a neighbouring defect", "Capture at the (-1/-2) level of v_Zn in wurtzite ZnO, alone and with a neighbouring defect"], "method": "Every value is calculated by DFT, and not measured, in our plane-wave PAW DFT code. Each is under its method's name: the screened hybrid HSE06; DD-r²SCAN, which is r²SCAN with a share of 1/ε∞ = 0.229 of unscreened exact exchange; the middle-range hybrid HISS; or plain r²SCAN, whose gap is too narrow. The cell has 140 sites, on r²SCAN's lattice, with one mean-value k-point and smooth cutoffs centred on 510 eV (HSE06 and HISS) and 540 eV (DD-r²SCAN and r²SCAN). Each charge's start came from a search of many sites, shapes and spins in r²SCAN and HSE06, on an earlier build. HSE06 relaxed those starts. To find two states that a downhill path joins, one charge's structure is then given the other charge and relaxed. Each method relaxed both states at those spins, and followed each along the line through the minima, with closed shells kept unpolarised. Lower electronic states were searched for at both minima's structures, and not at the other points. The points take a looser SCF tolerance than the default, which moved a test's energy by under 0.2 meV. Where the carrier leaves its orbital on the defect, the difference of the two curves is extended as a straight line. Levels have Kumagai and Oba's correction (Phys. Rev. B 89, 195205), and count from that method's own band edges. The ions beyond the cell are added, as a second vibration that a point charge displaces, to the relaxation energies, Huang–Rhys factors, light, barriers and cross-sections. Cross-sections follow Alkauskas, Yan and Van de Walle (Phys. Rev. B 90, 075202), on each method's anharmonic curves. All take HSE06's electron–phonon coupling with the bands within 26 meV of the edge, uncorrected for the cell's charge, and a point charge's Sommerfeld factor at HSE06's harmonic mean mass. That analysis is by our own code. There is no spin–orbit coupling, dispersion term, vibrational entropy or narrowing of the gap by vibrations.", "lab_check": {"result": "This kind missed most of the marks that were set before it was compared with measurements. Only its levels passed. The figures are HSE06's, mostly for Si, Ge and GaN, and no gate oxide or silicon nitride was checked.", "levels": "Passed in HSE06 and DD-r²SCAN, and missed in the other two. 55 of 57 were found, and missed by 0.13 eV on average (10% of the gap), and by up to 0.67. DD-r²SCAN's missed by 0.13, HISS's by 0.18 and r²SCAN's by 0.28. Differences within a host missed by 0.14 eV, which is 90% of their mean size, though those over 0.2 eV had the right sign in 93% of pairs. The only three in oxides (Ga₂O₃ and ZnO) were all about 0.4 eV too shallow (34 to 71% of their depth). HSE06's gaps of GaN and AlN are 8% too narrow, and the other hybrids' 5 to 16% too wide. Oxides' gaps may be further off.", "relaxation_energies": "Missed. 20 were too large by 0.17 eV on average (53% of the measured mean), as an offset and not a factor, and the other hybrids' were larger still. In GaN about 0.07 eV of that comes from how the measured ones are defined. Changes within a host were good to 28%, and those over 0.1 eV had the right sign in 96% of pairs. Ten phonon energies were 37% too low, largely as they leave out the ions beyond the cell.", "light": "Missed. All 16 energies were too low, by 0.45 eV on average (17%; DD-r²SCAN's missed by 12% and HISS's by 11%) and by up to 1.3 in ZnO, though changes over 0.2 eV within a host all had the right sign. Ten widths in GaN were within 11% on average, but their order was unreliable.", "cross_sections": "Missed badly. 30 of 44 got a value. The 16 that release under three times their relaxation energy were off by a median factor of 10, and by up to 10⁵. The other 14 were off by a median factor of about 6,000, and by up to 10¹⁰ or more, nearly all too low, as were all 7 at attractive centres.", "barriers": "Missed. The cross-sections' own had a value for only 11, which missed by 0.02 eV on average, or as much as their size. Of the 16 classical barriers on the curves, 8 were under 0.1 eV, and the rest were 0.12 to 2.3 eV. So a high barrier or a small cross-section here doesn't show that the real capture is slow."}, "known_error": "A random sample, of 69 levels of 25 defects, was repeated in HSE06 in a cell about twice as large, at one k-point. In gaps over 2 eV the levels moved by 0.3% of the gap on average, the relaxation energies by 1.5% of their mean and the barriers by 5% of theirs. In narrower gaps those were 1.3%, 7% and 27%, the last mostly in a few cases. Cross-sections typically moved under twofold, but at worst by over 10⁵ (in Ge). By the later, fuller set of those repeats, about one in nine distances between the minima, and one in seven Huang–Rhys factors, moved by 10% or more. Searching 26 crossings in all coordinates changed their barriers by about 20% of their mean, and lowered 5 by over 0.1 eV. In a small cell, VASP's HSE06 repeated 172 sums of the two relaxation energies to 0.3% of their mean in the wider gaps, and to 0.5% in the narrower. In one more it ended in another electronic state, and was 55% higher. A barrier that rests on an extended curve is rough. Searching 61 defects again, with three times the random moves, found a lower state at 7 of their 183 stable charges (4%).", "definitions": "Q is the mass-weighted distance along the straight line from the higher charge's minimum (x = 0) to the lower's (x = 1). A charge's relaxation energy is its energy at the other's structure above its own minimum. Its phonon energy is from the cell's curvature along Q about that minimum, and its Huang–Rhys factor counts the phonons in its relaxation. A barrier on the curves is the least classical energy at which the two states meet, with the carrier at its band's edge. Tunnelling or a crossing off the line can make a real activation energy far lower, and a repulsive centre's field adds to it. Marcus's is (released − λ)²/4λ, for the mean relaxation energy λ, where the two are within twofold. A capture is inverted if it releases more than the final charge's relaxation energy. Light's energies are vertical ones, between the level and that band's edge. They're given where they lie in the gap and both charges keep the carrier on the defect, and don't show that it glows. A width is at half height, for a Gaussian. It takes one vibration along the line for all those in the cell, and so is narrower than they would give wherever soft and stiff ones both take part. A cross-section is for direct capture by many phonons alone, into one final structure, and is the coefficient over √(3kT/m), with the density-of-states mass. It leaves out capture through excited or hydrogen-like states, other vibrations, Auger capture and light, so a real one can be far larger. The carrier is taken to be in its band, though many oxides trap holes by themselves. A host's atom between the sites, with an empty site beside it, has sometimes just swung aside by about 1 Å, with its bonds whole. A small v is a vacancy.", "notes_with_values_in_HSE06_unless_they_name_another_method": ["Some of these results are doubtful; see the notes after them."], "band_gap_eV": {"HSE06": 2.54, "DD-r²SCAN": 3.35, "HISS": 3.46, "r²SCAN": 1.26}, "level_above_valence_band_eV": {"HSE06": 1.21, "DD-r²SCAN": 1.45, "HISS": 1.36, "r²SCAN": 0.72}, "distance_between_the_minima_u½Å": {"HSE06": 2.36, "DD-r²SCAN": 2.3, "HISS": 2.15, "r²SCAN": 2.21}, "longest_move_of_an_atom_Å": {"HSE06": 0.25, "DD-r²SCAN": 0.26, "HISS": 0.26, "r²SCAN": 0.18}, "part_of_each_relaxation_energy_from_ions_beyond_the_cell_eV": 0.21, "states": [{"charge": -1, "net_spin_μB": 0, "structure_in_HSE06": "One Ag lies 0.66 Å from a 4-fold site of Zn, with 4 O at 1.88 to 2.29 Å. A 4-fold site of Zn is empty, 2.57 Å from the Ag.", "relaxation_energy_eV": {"HSE06": 0.6, "DD-r²SCAN": 0.64, "HISS": 0.73, "r²SCAN": 0.37}, "phonon_energy_meV": {"HSE06": 26, "DD-r²SCAN": 28, "HISS": 33, "r²SCAN": 18}, "Huang_Rhys_factor": {"HSE06": 18.0, "DD-r²SCAN": 18.0, "HISS": 19.0, "r²SCAN": 12.0}}, {"charge": -2, "net_spin_μB": 1, "structure_in_HSE06": "One Ag lies 0.61 Å from a 4-fold site of Zn, with 4 O at 1.97 to 2.39 Å. A 4-fold site of Zn is empty, 2.60 Å from the Ag.", "relaxation_energy_eV": {"HSE06": 0.67, "DD-r²SCAN": 0.7, "HISS": 0.81, "r²SCAN": 0.43}, "phonon_energy_meV": {"HSE06": 26, "DD-r²SCAN": 27, "HISS": 32, "r²SCAN": 19}, "Huang_Rhys_factor": {"HSE06": 21.0, "DD-r²SCAN": 21.0, "HISS": 22.0, "r²SCAN": 15.0}}], "electron_capture": {"reaction": "Ag_Zn–v_Zn(-1) + e⁻ → Ag_Zn–v_Zn(-2)", "centre": "repulsive", "energy_released_eV": {"HSE06": 1.33, "DD-r²SCAN": 1.89, "HISS": 2.1, "r²SCAN": 0.54}, "barrier_on_the_curves_eV": {"r²SCAN": 0.01}, "Marcus's_barrier_eV": {"HSE06": 0.19, "DD-r²SCAN": 0.56, "HISS": 0.57, "r²SCAN": 0.01}, "emitted_light_eV": {"HSE06": 0.66, "DD-r²SCAN": 1.2, "HISS": 1.29, "r²SCAN": 0.11}, "its_width_at_0_K_eV": {"HSE06": 0.39, "DD-r²SCAN": 0.4, "HISS": 0.45}, "absorbed_light_that_frees_the_carrier_eV": {"HSE06": 1.93, "DD-r²SCAN": 2.53, "HISS": 2.83, "r²SCAN": 0.91}, "direct_multiphonon_cross_section_at_300_K_cm²": {"HSE06": 3.9e-18, "DD-r²SCAN": 1.7e-21, "HISS": 1.5e-21, "r²SCAN": 2.1e-16}, "its_range_among_the_hybrids_in_decades": 3.4, "in_HSE06": {"coupling_eV_per_u½Å": 0.04, "coupling_taken_at": "Ag_Zn–v_Zn(-2)", "Sommerfeld_factor_at_300_K": 0.017, "coefficient_at_300_K_cm³_per_s": 9.2e-11, "cross_section_cm²": {"150 K": 3.7e-19, "450 K": 1.6e-17}, "its_activation_energy_near_300_K_eV": 0.09}}, "hole_capture": {"reaction": "Ag_Zn–v_Zn(-2) + h⁺ → Ag_Zn–v_Zn(-1)", "centre": "attractive", "energy_released_eV": {"HSE06": 1.21, "DD-r²SCAN": 1.45, "HISS": 1.36, "r²SCAN": 0.72}, "barrier_rests_on_an_extended_curve_in": "DD-r²SCAN and r²SCAN", "Marcus's_barrier_eV": {"HSE06": 0.13, "DD-r²SCAN": 0.23, "HISS": 0.11, "r²SCAN": 0.06}, "emitted_light_eV": {"HSE06": 0.61, "DD-r²SCAN": 0.82, "HISS": 0.63, "r²SCAN": 0.35}, "its_width_at_0_K_eV": {"HSE06": 0.35, "DD-r²SCAN": 0.36, "HISS": 0.39}, "absorbed_light_that_frees_the_carrier_eV": {"HSE06": 1.88, "DD-r²SCAN": 2.15, "HISS": 2.17, "r²SCAN": 1.15}, "doubts_on_the_cross_section": "With the coupling at Ag_Zn–v_Zn(-2) instead, HSE06 gives 1.1e-16 cm². An attractive centre often captures much faster through its hydrogen-like states.", "direct_multiphonon_cross_section_at_300_K_cm²": {"HSE06": 1.3e-15, "DD-r²SCAN": 6.9e-17, "HISS": 1.9e-15, "r²SCAN": 1.9e-14}, "its_range_among_the_hybrids_in_decades": 1.4, "in_HSE06": {"coupling_eV_per_u½Å": 0.014, "coupling_taken_at": "Ag_Zn–v_Zn(-1)", "Sommerfeld_factor_at_300_K": 30.0, "coefficient_at_300_K_cm³_per_s": 1.2e-08, "cross_section_cm²": {"150 K": 1e-15, "450 K": 2.2e-15}, "its_activation_energy_near_300_K_eV": 0.02}}, "agreement_between_methods": {"the_level_lies": {"in the gap's lower half": "HSE06, DD-r²SCAN and HISS", "in the gap's upper half": "r²SCAN"}, "the_lower_barrier_on_the_curves_is": {"the electron's": "HSE06 and r²SCAN", "the hole's": "DD-r²SCAN and HISS"}, "the_electron's_capture_is": {"inverted": "HSE06, DD-r²SCAN, HISS and r²SCAN"}, "the_hole's_capture_is": {"inverted": "HSE06, DD-r²SCAN, HISS and r²SCAN"}, "range_of_λ_among_the_hybrids_as_percent_of_its_mean": 20}, "atoms_in_HSE06": {"orbital_that_takes_the_carrier": "By Löwdin's projections at x = 0.5 and one k-point, which can make like atoms differ, it has 33% on Ag1 (mostly d), 20% on O1 (mostly p), 10% on O2 (mostly p), 9% on O6 (mostly p) and 9% on O7 (mostly p), and 2% on the half of the atoms that is furthest from the defect.", "bonds_and_near_distances_that_change_most_Å_from_-1_to_-2": ["O5–O1 3.712 → 3.523", "O3–O4 3.401 → 3.518", "O2–Ag1 1.974 → 2.075", "O6–Ag1 2.287 → 2.383", "O7–Ag1 2.291 → 2.387", "O1–Ag1 1.885 → 1.970", "O5–O4 3.555 → 3.637", "Zn2–O2 2.023 → 1.970", "O2–Zn1 2.023 → 1.970"], "shortest_distances_between_a_vacancy's_neighbours_Å": ["O–O 3.40 → 3.52 (3.24 in the perfect crystal)", "O–O 3.56 → 3.64 (3.21 in the perfect crystal)", "O–O 3.56 → 3.64 (3.21 in the perfect crystal)", "O–O 3.71 → 3.52 (3.21 in the perfect crystal)", "O–O 3.77 → 3.74 (3.24 in the perfect crystal)", "O–O 3.77 → 3.74 (3.24 in the perfect crystal)"], "columns": "atom | place at x = 0, in Å from the defect's middle | move to x = 1, in Å | moments at x = 0 and 1, in μB | Bader charges likewise", "nearest_atoms": ["Ag1 | 0.00 -0.69 -1.08 | 0.00 -0.04 -0.02 | 0.00 0.45 | 1.17 0.94", "O1 | 0.00 -1.75 0.48 | 0.00 0.15 0.20 | 0.00 0.25 | -1.04 -1.12", "O2 | 0.00 0.84 -2.32 | 0.00 0.10 0.00 | 0.00 0.07 | -1.16 -1.24", "O3 | -1.70 1.61 0.33 | -0.06 0.08 0.03 | 0.00 0.01 | -1.27 -1.29", "O4 | 1.70 1.61 0.33 | 0.06 0.08 0.03 | 0.00 0.01 | -1.27 -1.29", "O5 | 0.00 0.66 3.30 | 0.00 0.01 0.07 | 0.00 0.00 | -1.29 -1.30", "O6 | 1.59 -2.00 -2.07 | 0.06 -0.10 -0.06 | 0.00 0.07 | -1.20 -1.26", "O7 | -1.59 -2.00 -2.07 | -0.07 -0.10 -0.06 | 0.00 0.07 | -1.20 -1.27", "Zn1 | 1.67 1.70 -1.57 | -0.03 -0.01 0.04 | 0.00 0.01 | 1.29 1.29", "Zn2 | -1.67 1.70 -1.57 | 0.03 -0.01 0.04 | 0.00 0.01 | 1.29 1.29"]}, "curves_in_HSE06": {"columns": "x | Q in u½Å | the cell's energy in eV above its own minimum, of Ag_Zn–v_Zn(-1) | of Ag_Zn–v_Zn(-2). Brackets mark a point that the curve leaves out, as one charge's electrons are changing their state there or before it, and a dash one that wasn't obtained.", "points": ["-2.16 | -5.09 | 2.621 | (4.915)", "-1.63 | -3.85 | 1.421 | 3.399", "-1.11 | -2.61 | 0.621 | 2.136", "-0.57 | -1.34 | 0.155 | 1.155", "0.00 | 0.00 | 0.000 | 0.458", "0.25 | 0.59 | 0.027 | 0.254", "0.50 | 1.18 | 0.105 | 0.112", "0.75 | 1.77 | 0.228 | 0.028", "1.00 | 2.36 | 0.392 | 0.000", "1.56 | 3.69 | 0.865 | 0.131", "2.21 | 5.22 | (1.510) | 0.576", "2.94 | 6.94 | (2.282) | 1.347", "3.85 | 9.09 | – | 2.518"]}, "host_crystal": {"primitive_cell_Å": ["3.2354 0.0000 0.0000", "-1.6177 2.8020 0.0000", "0.0000 0.0000 5.2115"], "supercell_matrix": [[2, 4, -1], [1, -3, -1], [-4, -3, -1]], "nearest_image_Å": 12.4, "means_over_directions_in_r²SCAN": {"optical_permittivity": 4.36, "static_permittivity": 9.08, "mean_longitudinal_optical_phonon_meV": 70}, "masses_of_one_band_and_valley_in_HSE06": {"electron": {"density_of_states": 0.25, "harmonic_mean": 0.25}, "hole": {"density_of_states": 1.7, "harmonic_mean": 0.7}}}, "notes_on_the_results": {"notes_with_values_in_HSE06_unless_they_name_another_method": ["At the other charge's structure Ag_Zn–v_Zn(-1) has a lower electronic state than the one whose values are given: by 0.06 eV in DD-r²SCAN (net spin 0 μB) and 0.10 eV in HISS (net spin 0 μB)."]}, "run_times": ["HSE06 relaxation and search for lower electronic states in our DFT code, 3 runs (139 atoms): 25 to 33 s each on one H100.", "HSE06 in our DFT code: both charges' relaxations, the points of both curves, and the searches for lower electronic states (139 atoms): 207 s on one H100.", "HSE06 relaxation of the perfect supercell, and band edges in the primitive cell, in our DFT code (140 atoms): 13 s on one H200.", "HSE06 electron–phonon couplings with the band edges in our DFT code (139 atoms): 114 s on one H100.", "DD-r²SCAN in our DFT code: both charges' relaxations, the points of both curves, and the searches for lower electronic states (139 atoms): 371 s on one H100.", "DD-r²SCAN relaxation of the perfect supercell, and band edges in the primitive cell, in our DFT code (140 atoms): 17 s on one H200.", "HISS in our DFT code: both charges' relaxations, the points of both curves, and the searches for lower electronic states (139 atoms): 293 s on one H100.", "HISS relaxation of the perfect supercell, and band edges in the primitive cell, in our DFT code (140 atoms): 26 s on one H200.", "r²SCAN in our DFT code: both charges' relaxations, the points of both curves, and the searches for lower electronic states (139 atoms): 1,225 s on 32 vCPUs (AMD EPYC 9755).", "r²SCAN relaxation of the perfect supercell, and band edges in the primitive cell, in our DFT code (140 atoms): 12 s on 32 vCPUs (AMD EPYC)."]}